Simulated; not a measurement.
{"formula": "MgHf3P4", "space_group": "P2/c", "property": "orbital make-up of the electronic states", "method": {"name": "r²SCAN, with Löwdin's projections of the states", "program": "our DFT code", "known_error": "In our tests on 61 crystals, our DFT code and VASP agreed within 0.05 eV on a centre and 1 point on a share nine times in ten, but another choice of orbitals often changes a share by 10 to 60% of itself, and typically moves a centre by 0.1 eV, or by 0.3 for an early metal's d and 0.7 for a metal's p."}, "notes": ["Our DFT code projects the states on free atoms' orbitals, made orthogonal by Löwdin's method, and our own script averages over energy, so counts and shares are approximate.", "A shell's centre is the mean energy of the middle 80% of its filled states, over all its element's atoms, and its marks are the means around their 10% and 90% points. Its count includes its share of the bonds, so a formally empty shell has one too.", "Energies are from the Fermi level, and states are counted down to −17 eV. A shell may have gaps between its marks, so its centre is a mean and needn't be a level. Weight in a distant band can pull a mark far out, and the centre too.", "Densities of states are of both spins, and are converged to about 5%, except beside narrow peaks and in dips. Those at the Fermi level are averaged over about 0.1 eV, so beside a steep edge they take in its tail.", "The rest of the states lies in shells that aren't named, such as most elements' outer s, or in no orbital, as between the atoms. Most metals' empty p shells aren't projected on, so their neighbours' counts and shares take in part of that weight.", "These states are calculated without spin–orbit coupling, which would split Hf 5d."], "structure": {"cell": {"a": 6.445, "b": 7.434, "c": 6.412, "beta": 109.47}, "sites": [["Mg", "2e", 0, 0.1162, 0.25], ["Hf", "2e", 0, 0.6213, 0.25], ["Hf", "2f", 0.5, 0.3788, 0.25], ["Hf", "2f", 0.5, 0.8729, 0.25], ["P", "4g", 0.2491, 0.372, 0.4981], ["P", "4g", 0.2516, 0.1276, 0.0023]], "relaxed_in": "r²SCAN", "starting_structure": "a calculated one from the Alexandria database"}, "values": {"filled_shells": {"Hf 5d": {"electrons_per_atom": 3.0, "centre_eV": null, "lower_mark_eV": null, "upper_mark_eV": -0.8}, "P 3p": {"electrons_per_atom": 4.1, "centre_eV": -3.91, "lower_mark_eV": -5.9, "upper_mark_eV": -2.0}}, "states_at_the_fermi_level_per_eV_per_atom": 0.32, "mean_states_per_eV_per_atom_in_ranges_from_the_fermi_level": {"−1.5 to 0 eV": 0.19, "−0.3 to 0 eV": 0.29, "0 to 0.3 eV": 0.28, "0 to 1.5 eV": 0.41}, "shares_at_the_fermi_level_percent": {"Hf 5d": 74, "P 3p": 17, "the rest": 9}, "states_at_the_fermi_level_per_eV_per_atom_of_its_element": {"Hf 5d": 0.64, "P 3p": 0.11}}, "ground_state": {"method": "r²SCAN", "program": "our DFT code", "energy_above_hull_meV_per_atom": 25, "magnetic_order": "none"}, "notes_on_the_results": {"notes": ["Part of Hf 5d lies far down, among the s bands, which pull its lower mark down to −9.8 eV, and can pull its centre too, which comes out at −4.03 eV, so neither is given as a value.", "Within 1.5 eV of the Fermi level the density of states, per eV and atom and averaged over about 0.1 eV, is highest (0.71) at the upper end of that range. Within 1.5 eV of the Fermi level it is lowest (0.12) at −1.15 eV."]}, "run_times": {"this_property": ["Our DFT code, r²SCAN single point with density of states (16 atoms, 180 k-points, 1,089-point k-mesh for the density of states): 99 s on 16 vCPUs (Intel Xeon)."]}}